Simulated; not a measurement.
{"title": "The resistivity that dilute F adds to Rh", "method": "Plane-wave PAW DFT in our DFT code, at 570 eV with a Fermi–Dirac smearing of 0.1 eV. In a small cell of 64 sites, r²SCAN relaxed each defect from one or more shaken starts with no symmetry, and the lowest end was searched for lower electronic and magnetic states in each functional but LAK, which is run without spin, and only where r²SCAN finds no moment. A moment that gains under 0.01 eV is dropped. That form, and up to two within 0.2 eV of it, were then relaxed with their symmetry held in a large cell of 216 sites at the crystal's own lattice, which chose between them. The resistivity is that of a lone defect in the infinite metal, to all orders in the large cell's self-consistent potential (on 3×3×3 k-points), and is averaged over its equivalent sites and orientations. One at.% is one defect for each 100 of the crystal's atoms. PBEsol, RPBE and LAK take the same structure, scaled to their own volume of the crystal. It's the cold, dilute limit, with no phonons, clusters or Kondo effect, and with no spin–orbit coupling unless that is named.", "our tests": "In our r²SCAN tests on about ten symmetric defects in six good metals, a denser mesh or a smearing of 0.04 eV changed the resistivity by at most 2%, and a cell of half the size by at most 4% (or 5% for one very weak scatterer). On 28 impurities' places, about twice as many fresh starts of the same kinds found nothing lower by more than about 0.01 eV, but other kinds of start often did. The functionals' spread is no bound on the error. Every guest between the sites also had a separate search, which began with it in a host atom's place. That found a lower form for about one in twelve, all in compounds, and their records give that form or tell of it. About half of all the guests between the sites also had a wider search in VASP, which led to a form lower than ours for about 4% of them, so some of the rest probably have one too. Where H, B, C, N, O, F, P, S, Cl or Ar stands for a host atom, it was also searched from farther off that site. That found a lower form or pair at about one site in five, as their records say. Other guests had that search only in a few roomy hosts. About 600 of the searched sites also had a wider search in VASP, which led to a still lower form or pair at about 4% of them, so some of the rest probably have one too.", "lab check": "This method passed its lab check on elemental metals. The main method differed from the measured residual resistivities of 67 solutes and vacancies, in 12 elemental metals, by 30% on average, where our limit for passing is 35%. The 6 vacancies were off by a factor of 1.6 on average (5 too high), and the 12 solutes in cobalt by a factor of 1.6 on average (11 too low). The worst was a magnetic solute, too low by a factor of 4.9 in r²SCAN, but within a quarter in three other functionals. The main method differed from 6 less certain values, among them Ru's only two, by a factor of 2.3 on average. We found no measurement for Rh, Ir or a compound.", "host": {"formula": "Rh", "structure": "fcc", "space group": "Fm-3m (225)", "a, b and c in r²SCAN, Å": [3.802, 3.802, 3.802]}, "defects": [{"defect": "F between the sites", "the added resistivity in the dilute limit, in µΩ·cm per at.%, as a mean over directions": {"r²SCAN": 4.1, "PBEsol": 4.19, "RPBE": 4.16, "LAK": 4.03}, "the methods' range, as % of their mean": 4, "that resistivity from the small cell, in r²SCAN": {"relaxed": 3.86}, "the relaxed defect, in r²SCAN": {"nearest atoms' distances from it, Å (and those of their sites in the perfect crystal)": ["4 Rh at 1.99 (1.65)"], "largest move of a host atom, Å": 0.34, "swelling of the crystal at a fixed number of sites, Å³, from the stress": 15.5, "Bader charge, e": -0.65}, "search": {"starts": 3, "of which ended in this form": 2, "next lowest ends, in r²SCAN": [{"eV higher, in the small cell": 0.83, "nearest atoms": {"Rh": 6}, "shortest distance, Å": 2.09}]}, "doubts": ["Some of these results are doubtful; see the notes after them."], "notes_on_the_results": {"doubts": ["Its r²SCAN energy of formation is about 0.4 eV lower than in the small cell, and so may not have converged."]}}, {"defect": "F on the Rh site", "the added resistivity in the dilute limit, in µΩ·cm per at.%, as a mean over directions": {"r²SCAN": 3.73, "PBEsol": 3.79, "RPBE": 3.78, "LAK": 3.69}, "the methods' range, as % of their mean": 3, "that resistivity from the small cell, in r²SCAN": {"relaxed": 3.73, "with the host's atoms left on their sites": 3.59}, "the relaxed defect, in r²SCAN": {"nearest atoms' distances from it, Å (and those of their sites in the perfect crystal)": ["3 Rh at 2.30 (2.24)", "6 Rh at 2.77 (2.75)"], "largest move of a host atom, Å": 0.06, "distance from the site's middle, Å": 0.57, "swelling of the crystal at a fixed number of sites, Å³, from the stress": -0.5, "Bader charge, e": -0.68}, "search": {"starts": 4, "of which ended in this form": 4}}], "where it sits": {"about": "Each place's energy over the lowest one's, in eV, with any host atom that it replaces returned to the crystal. Vibrations are left out, and this doesn't say how much dissolves.", "between the sites": {"r²SCAN": 1.37, "PBEsol": 1.57, "RPBE": 1.45}, "on the Rh site": {"r²SCAN": 0.0, "PBEsol": 0.0, "RPBE": 0.0}}, "series": ["The resistivity of F between the sites in conductors for wiring", "The resistivity of foreign atoms between the sites of Rh", "The resistivity of F in place of an atom in conductors for wiring", "The resistivity of foreign atoms on the Rh site of Rh"], "structures, in r²SCAN": {"crystal": {"primitive vectors, Å": [[0.0, 1.9011, 1.9011], [1.9011, 0.0, 1.9011], [1.9011, 1.9011, 0.0]], "atoms, Å": ["Rh 0 0 0"], "supercell, in primitive vectors": [[6, 0, 0], [0, 6, 0], [0, 0, 6]]}, "F between the sites": {"place in the crystal, Å": [0.951, 0.951, 0.951], "nearest atoms, from there": ["F 0 0 0", "Rh -1.149 -1.149 -1.149", "Rh 1.149 1.149 -1.149", "Rh 1.149 -1.149 1.149", "Rh -1.149 1.149 1.149", "Rh 2.855 0.949 0.949", "Rh -0.949 -2.855 0.949", "Rh -0.949 0.949 -2.855", "Rh 0.949 2.855 0.949", "Rh -2.855 -0.949 0.949", "Rh 0.949 0.949 2.855", "Rh -0.949 -0.949 2.855", "Rh -2.855 0.949 -0.949", "Rh -0.949 2.855 -0.949", "Rh 0.949 -0.949 -2.855", "Rh 0.949 -2.855 -0.949", "Rh 2.855 -0.949 -0.949"]}, "F on the Rh site": {"place in the crystal, Å": [0.0, 0.0, 0.0], "nearest atoms, from there": ["F 0.332 0.332 0.332", "Rh -1.883 -1.883 0.001", "Rh -1.883 0.001 -1.883", "Rh 0.001 -1.883 -1.883", "Rh -0.007 -1.917 1.907", "Rh -0.007 1.907 -1.917", "Rh -1.917 -0.007 1.907", "Rh -1.917 1.907 -0.007", "Rh 1.907 -0.007 -1.917", "Rh 1.907 -1.917 -0.007", "Rh 1.936 1.936 -0.027", "Rh 1.936 -0.027 1.936", "Rh -0.027 1.936 1.936", "Rh -3.782 -0.001 -0.001", "Rh -0.001 -3.782 -0.001", "Rh -0.001 -0.001 -3.782", "Rh -0.006 -0.006 3.787", "Rh -0.006 3.787 -0.006", "Rh 3.787 -0.006 -0.006", "Rh -3.797 -1.899 -1.899", "Rh -1.899 -3.797 -1.899", "Rh -1.899 -1.899 -3.797"]}}, "run_times": ["r²SCAN relaxation of the perfect crystal in our DFT code (1 atoms): 4 s on 8 vCPUs (AMD EPYC).", "r²SCAN relaxations from several starts, without symmetry, in our DFT code, 2 runs (64 to 65 atoms): 767 to 922 s each on 16 vCPUs (AMD EPYC).", "r²SCAN search for lower electronic states in our DFT code, 2 runs (64 to 65 atoms): 1,142 to 1,371 s each on 16 vCPUs (AMD EPYC).", "PBEsol stresses of the perfect crystal, for its volume, in our DFT code (1 atoms): 6 s on 8 vCPUs (AMD EPYC).", "PBEsol search for lower electronic states in our DFT code, 2 runs (64 to 65 atoms): 445 to 628 s each on 16 vCPUs (AMD EPYC).", "RPBE stresses of the perfect crystal, for its volume, in our DFT code (1 atoms): 6 s on 8 vCPUs (AMD EPYC).", "RPBE search for lower electronic states in our DFT code, 2 runs (64 to 65 atoms): 552 to 650 s each on 16 vCPUs (AMD EPYC).", "r²SCAN relaxation in our DFT code, 2 runs (216 to 217 atoms): 222 to 439 s each on 16 vCPUs (AMD EPYC).", "r²SCAN residual resistivity in our DFT code, 4 runs (64 to 217 atoms): 64 to 415 s each on 16 vCPUs (AMD EPYC).", "PBEsol residual resistivity in our DFT code, 2 runs (216 to 217 atoms): 391 to 451 s each on 16 vCPUs (AMD EPYC).", "RPBE residual resistivity in our DFT code (217 atoms): 460 s on 16 vCPUs (AMD EPYC).", "LAK stresses of the perfect crystal, for its volume, in our DFT code (1 atoms): 7 s on 8 vCPUs (AMD EPYC).", "LAK residual resistivity in our DFT code (217 atoms): 482 s on 16 vCPUs (AMD EPYC).", "r²SCAN single point on the perfect supercell in our DFT code, 2 runs (64 to 216 atoms): 8 to 33 s each on 16 vCPUs (AMD EPYC).", "PBEsol single point on the perfect supercell in our DFT code (216 atoms): 31 s on 16 vCPUs (AMD EPYC).", "RPBE single point on the perfect supercell in our DFT code (216 atoms): 27 s on 16 vCPUs (AMD EPYC).", "r²SCAN stresses of the perfect crystal, for its volume, in our DFT code (1 atoms): 9 s on 8 vCPUs (AMD EPYC).", "r²SCAN residual resistivity in our DFT code, in which at least one calculation stopped for want of memory: 609 s on 16 vCPUs (AMD EPYC).", "r²SCAN residual resistivity in our DFT code (216 atoms): 29 s on one H200.", "RPBE residual resistivity in our DFT code, in which at least one calculation stopped for want of memory: 492 s on 16 vCPUs (AMD EPYC).", "RPBE residual resistivity in our DFT code (216 atoms): 23 s on one H200.", "LAK residual resistivity in our DFT code, in which at least one calculation stopped for want of memory: 295 s on 16 vCPUs (AMD EPYC).", "LAK residual resistivity in our DFT code (216 atoms): 28 s on one H200."]}